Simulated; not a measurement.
{"formula": "Cu4In3AlSe8", "space_group": "P1", "property": "band gap under pressure", "method": {"name": "r²SCAN, from cells of slightly less and more volume with the shape and atoms relaxed, at 0 K", "program": "dft", "known_error": "In our tests of r²SCAN on nine mostly stiff crystals without moments, the gap's dE/d ln V was on average 1.0 eV from the measured one and its dE/dP 7 meV per GPa, though a soft crystal's error per GPa can be many times that."}, "notes": ["The remaining notes are on the crystal's structure and ground state.", "r²SCAN puts Cu's and Ag's filled d levels too high, so such a compound's gap is typically 0.6 to 1.1 eV too narrow, and can close."], "values": {"gap_slope_with_pressure_meV_per_GPa": 49.7, "gap_slope_with_log_volume_eV": -3.17, "least_direct_gap_slope_with_log_volume_eV": null, "hydrostatic_bulk_modulus_GPa": 63.7}, "structure": {"cell": {"a": 5.749, "b": 7.049, "c": 10.761, "alpha": 90.12, "beta": 74.51, "gamma": 65.94}, "sites": [["Cu", "1a", 0, 0, 0], ["Cu", "1a", 0.1216, 0.1317, 0.6359], ["Cu", "1a", 0.4911, 0.5154, 0.5113], ["Cu", "1a", 0.6203, 0.6337, 0.1257], ["In", "1a", 0.2436, 0.2579, 0.2559], ["In", "1a", 0.3764, 0.3822, 0.8757], ["In", "1a", 0.8658, 0.8826, 0.3855], ["Al", "1a", 0.7485, 0.7571, 0.7556], ["Se", "1a", 0.0646, 0.8212, 0.5824], ["Se", "1a", 0.192, 0.929, 0.1792], ["Se", "1a", 0.3131, 0.0494, 0.815], ["Se", "1a", 0.4141, 0.2142, 0.461], ["Se", "1a", 0.5906, 0.3169, 0.0656], ["Se", "1a", 0.7085, 0.4501, 0.6821], ["Se", "1a", 0.7719, 0.5723, 0.317], ["Se", "1a", 0.912, 0.7076, 0.9435]], "relaxed_in": "r²SCAN", "starting_structure": "a calculated one from the Materials Project"}, "ground_state": {"method": "r²SCAN", "program": "dft", "energy_above_hull_meV_per_atom": 3, "band_gap_eV": 0.32, "magnetic_order": "none"}, "notes_on_the_results": {"notes": ["With 1% less and more volume (steps of 0.01 in ln V), and the shape and atoms relaxed, the pressure changes by +0.65 and −0.62 GPa, which is a bulk modulus of 63.7 GPa. Each 1% of volume changes a by 0.34%, b by 0.33% and c by 0.34%, and the angles too.", "The r²SCAN gap changes by +32 meV when squeezed and by −31 meV when stretched, so dE/d ln V is −3.17 eV and dE/dP is 49.7 meV per GPa.", "The least direct gap is given no slope, since the cell folds the bands of a smaller one."]}, "run_times": {"this_property": ["r²SCAN relaxation in a fixed cell, 9 runs (16 atoms, 120 k-points): from 39 s (1 step) to 2.0 min (4 steps) on 16 vCPUs (AMD EPYC), summing to 13 min.", "r²SCAN single point with band energies, 3 runs (16 atoms, 72 k-points, bands at 76 k-points): 32 to 37 s each on 16 vCPUs (AMD EPYC), summing to 1.8 min.", "Together these used 3.8 vCPU-hours."]}}